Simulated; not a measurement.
{"formula": "B6O", "space_group": "R-3m", "property": "the elastic constants, and the bulk, shear and Young's moduli", "method": {"name": "small strains, starting from the crystal as relaxed in RPBE", "program": "our DFT code", "run_in": "RPBE", "as_run": ["Our DFT code strained the relaxed crystal, in RPBE."], "in_general": "The cell is strained slightly along each independent direction, its atoms are relaxed, and the elastic constants are read from the stresses, in the ground state's own method and magnetic order. The moduli are Hill's means for a dense polycrystal at 0 K. They say how a perfect crystal gives at first, and nothing of when it yields or breaks. Our DFT code, VASP or ABINIT gives the forces and stresses, and our own scripts fit the constants to them. Outside our DFT code they also relax the atoms, and they correct VASP's stress for its cutoff."}, "notes": ["Our DFT code strained the relaxed crystal, in RPBE."], "structure": {"cell": {"a": 5.423, "c": 12.406}, "sites": [["B", "18h", 0.1103, 0.8897, 0.3874], ["B", "18h", 0.1585, 0.8415, 0.1406], ["O", "6c", 0, 0, 0.1223]], "relaxed_in": "RPBE", "starting_structure": "a measured one from the Crystallography Open Database"}, "values": {"bulk_modulus_in_GPa": 219, "shear_modulus_in_GPa": 203, "Young's_modulus_in_GPa": 466}, "notes_on_the_results": {"notes": ["Elastic constants in GPa (atoms relaxed under strains of about 1%, x along a and y in the plane of a and b): C₁₁ = 566, C₁₂ = 117, C₁₃ = 45.8, C₃₃ = 446, C₄₄ = 175, C₁₄ = 21.5.", "A polycrystal, by Hill's mean: bulk modulus 219 GPa, shear modulus 203 GPa, Young's modulus 466 GPa, Poisson's ratio 0.15."]}, "run_times": {"this_calculation": ["Our DFT code, RPBE relaxation in a fixed cell for the elastic constants, 4 runs (14 atoms, 243 k-points, 4 steps): 4 to 6 s each on 16 vCPUs, summing to 19 s."]}}